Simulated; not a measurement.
{"formula": "TlGe3Br7", "space_group": "C2/m", "property": "Bader charges", "method": {"name": "r²SCAN+rVV10, with Bader's analysis of the density", "program": "our DFT code", "known_error": "In our tests on over 100 crystals, our DFT code's and VASP's mean charges of an element differed by 0.01 e in the median, and by about 0.3 e at most, in perchlorates, where our DFT code's match a calculation with all the electrons."}, "notes": ["Sites are numbered by element in the order of the structure's list, and are given only where an element's atoms differ by 0.05 e or more.", "A Bader charge is not an oxidation state: in a salt it's usually smaller, and in an alloy it also counts how the atoms share the space.", "Our own script averages the atoms' charges, and gives any maximum of the density on a bond between two like atoms of a non-metal or metalloid to those atoms.", "The values leave out spin–orbit coupling.", "The remaining notes are on the crystal's structure and ground state.", "Without spin–orbit coupling, the gap in r²SCAN+rVV10 of a halide of Tl or Pb is typically about 10% too narrow."], "caution": "The crystal's structure or ground state is in some doubt; see the notes after the results.", "values": {"mean_charges_e": {"Tl": 0.74, "Ge": 1.01, "Br": -0.54}, "charges_of_unlike_sites_e": {"Br1": -0.59, "Br2": -0.49, "Br3": -0.55}, "mean_basin_volumes_Å3": {"Tl": 32.5, "Ge": 18.2, "Br": 32.4}}, "structure": {"cell": {"a": 9.373, "b": 10.114, "c": 6.804, "beta": 103.25}, "sites": [["Tl", "2a", 0, 0, 0], ["Ge", "2b", 0, 0.5, 0], ["Ge", "4h", 0, 0.2848, 0.5], ["Br", "2c", 0, 0, 0.5], ["Br", "4i", 0.3435, 0, 0.3034], ["Br", "8j", 0.1714, 0.3019, 0.2165]], "relaxed_in": "r²SCAN+rVV10", "starting_structure": "a calculated one from the Alexandria database"}, "ground_state": {"method": "r²SCAN+rVV10", "program": "our DFT code", "energy_above_hull_meV_per_atom": 79, "magnetic_order": "none"}, "notes_on_the_results": {"notes": ["The remaining notes are on the crystal's structure and ground state.", "The crystal's relaxation moved far from the starting structure.", "The crystal's strongest bonds, judged by their lengths, formed layers before its relaxation, and now form a three-dimensional network."]}, "run_times": {"this_property": ["Our DFT code, r²SCAN+rVV10 single point with Bader charges (11 atoms, 147 k-points): 18 s on 16 vCPUs (Intel Xeon)."]}}